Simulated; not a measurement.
{"formula": "Ag6AlSn", "space_group": "P4/mmm", "property": "optical response and colour of a metal", "method": {"name": "r²SCAN", "program": "dft", "known_error": "In our tests on 21 metals, its reflectance near 633 nm missed the measured one by 4 percentage points in the median, but by 19 to 28 in copper, TiN and AuAl₂, and in an earlier test by 38 in VN."}, "notes": ["The spectrum is that of independent particles, without local fields or spin–orbit coupling. The free electrons' damping isn't calculated, but taken as 0.1 eV. The transitions between bands are smeared by 0.1 eV, and their lifetimes, which would smooth peaks and dips, are left out.", "A reflectance is a flat surface's at normal incidence, and the colour is that of its mirror reflection in daylight. They and ε are means over polarisations. The film is free-standing and has that mean ε, and the sunlight is AM1.5G. The sphere is far smaller than the wavelength, and a value for a range is a mean over photon energy.", "r²SCAN puts the filled d bands of Ag too high, so any transitions from them begin too low, in a true metal by some tenths of an eV.", "The lowest plasmon is taken as the first energy at which ε₁ rises through zero with an ε₂ under 2, or under 5 if that zero is sharp.", "The remaining notes are on the crystal's structure and ground state.", "r²SCAN puts grey tin, the reference for Sn, about 0.1 eV per atom too far below white tin, the metal (against the real difference in Mehl et al., arXiv:2010.07168). So a metal's formation energy can be about 0.1 eV too high for each Sn atom, as our fit to measured intermetallics also finds, with a wide scatter. That changes its energy above the hull only where elemental Sn is a competing phase."], "values": {"unscreened_plasma_energy_of_free_electrons_eV": 7.58, "least_unscreened_plasma_energy_over_polarisations_eV": 7.41, "polarisation_of_plasmon_and_onset": "none, as they are those of the mean ε", "lowest_plasmon_eV": null, "interband_onset_eV": null, "reflectance_percent": {"450 nm": 59, "550 nm": 79, "633 nm": 86, "650 nm": 87}, "permittivity_at_633_nm": {"ε1": -19, "ε2": 7.1}, "interband_ε2": {"0.5 eV": 68, "0.75 eV": 33, "1 eV": 31, "1.25 eV": 29, "1.5 eV": 14, "2 eV": 6.0, "3 eV": 7.4, "5 eV": 4.6}, "plasmonic_quality_−ε1/ε2_at_633_nm": 2.7, "colour_CIELAB": {"L*": 91, "a*": 1, "b*": 15, "C*": 15}, "sunlight_absorbed_by_an_opaque_piece_percent": 19, "daylight_through_a_10_nm_film_percent": 41, "width_of_hyperbolic_range_eV": 0.0, "absorption_of_a_small_sphere_in_water_um2_per_um3": {"400 to 700 nm": 23, "700 to 1350 nm": 1.7}, "mean_interband_ε2_from_800_to_2500_nm": 32}, "structure": {"cell": {"a": 4.133, "c": 8.303}, "sites": [["Ag", "1a", 0, 0, 0], ["Ag", "1b", 0, 0, 0.5], ["Ag", "4i", 0, 0.5, 0.2375], ["Al", "1c", 0.5, 0.5, 0], ["Sn", "1d", 0.5, 0.5, 0.5]], "relaxed_in": "r²SCAN", "starting_structure": "a calculated one from the Alexandria database"}, "ground_state": {"method": "r²SCAN", "program": "dft", "energy_above_hull_meV_per_atom": 56, "magnetic_order": "none"}, "notes_on_the_results": {"notes": ["The free electrons' plasma energy is 7.58 eV (7.7 across c and 7.4 along c). The mean ε₁ first rises through zero at 8.71 eV, but with an ε₂ of 2.1 that is too damped to count as a plasmon. With such a loss a zero counts only if its width is under a fifth of its energy, and this one's width is 8.65 eV. The mean ε has no plasmon up to 22 eV.", "Up to 8 eV, the mean ε₂ of the transitions between bands has a local peak of 7.5 at 3.0 eV. It is already over 1 at 0.3 eV, the lowest energy that is looked at, so no onset is given.", "The absorption of a small sphere of it in water has no strong, clear peak between 0.5 and 5 eV, but rises to 93 μm² per μm³ by 5 eV. The sphere's plasmon needs ε₁ near −3.5 and a small ε₂."]}, "run_times": {"this_property": ["r²SCAN single point with independent-particle optics (8 atoms, 432 k-points, 111 bands, k·p interpolation between the k-points): 65 s on 4 vCPUs (AMD EPYC)."]}}